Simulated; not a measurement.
{"formula": "CsPuVS4", "space_group": "P2_1/m", "property": "relaxed structure and formation energy", "method": {"name": "r²SCAN+rVV10", "program": "dft", "known_error": "On compounds of Pa to Cm in our tests, with or without rVV10, it missed over 50 measured formation enthalpies by 0.07 to 0.08 eV per atom and 147 volumes by 2.2% on average."}, "notes": ["A learned potential took the relaxation's first steps, and DFT finished it. No distortion of lower symmetry was looked for, except any that an order of spins or orbitals brings, so the crystal may be unstable against one.", "The values with spin–orbit coupling rest on a further run, with no atom moved and the spins started along c. All the others leave it out. With Pa to Cm we haven't tested the coupling's effect on the formation energy against measurement, and it can differ much between functionals and between programs.", "The hull is built from a list of measured and predicted phases of these elements, in the same method. Most of those were relaxed by a learned potential and then loosely by DFT, which in a few left the potential's cell as it was.", "In our tests the cohesive energies of 22 transition metals missed by 0.4 eV per atom on average, and a compound carries its elements' errors in proportion.", "In our tests the cohesive energies of Th to Cm missed by up to 1 eV per atom.", "The density takes Pu's mass number as 244.", "The states at the Fermi level are averaged over about 0.1 eV.", "A label such as S1 counts that element's sites, in the structure's order.", "Our list of phases has no other structure of this formula, so none was compared.", "A partly filled 5f shell has several states in r²SCAN, and a calculation can end in one that is up to 0.1 eV per atom above the lowest, with another gap and another ranking of the magnetic orders.", "The moments on plutonium are the spins alone, without the orbital moment, which opposes the spin and is usually as large or larger. The real moments on plutonium, and their order, may be quite different, or they may vanish. With five 5f electrons plutonium's real moment is about 1 μB at most, and with six it is zero, so a larger spin here doesn't mean a larger real moment.", "Plutonium has no stable isotope, so this crystal is radioactive.", "r²SCAN puts the filled 5f levels of plutonium too high and the empty ones too low, which can close a gap, and then makes its magnetic order unreliable.", "Without a U, r²SCAN+rVV10 can turn an insulating sulfide or selenide with moments into a metal, as r²SCAN did GaV₄S₈ in our tests, though most such metals had no gap in HSE06 either.", "r²SCAN+rVV10 can give a metal moments that are too large, or that the real one lacks, and can choose the wrong order."], "caution": "Some of these results are doubtful; see the notes after them.", "structure": {"cell": {"a": 6.484, "b": 6.56, "c": 9.431, "beta": 109.2}, "sites": [["Cs", "2e", 0.2309, 0.25, 0.4396], ["Pu", "2e", 0.2674, 0.25, 0.9551], ["V", "2e", 0.7153, 0.25, 0.8332], ["S", "2e", 0.9195, 0.25, 0.689], ["S", "2e", 0.9198, 0.25, 0.0684], ["S", "4f", 0.4864, 0.5063, 0.7979]], "relaxed_in": "r²SCAN+rVV10", "before_relaxation": {"source": "a calculated one from the Alexandria database", "space_group": "P2_1/m", "cell": {"a": 6.507, "b": 6.65, "c": 9.554, "beta": 108.45}, "sites": [["Cs", "2e", 0.2301, 0.25, 0.4375], ["Pu", "2e", 0.2763, 0.25, 0.9542], ["V", "2e", 0.719, 0.25, 0.84], ["S", "2e", 0.9225, 0.25, 0.6955], ["S", "2e", 0.9272, 0.25, 0.0672], ["S", "4f", 0.4922, 0.5066, 0.8045]]}}, "values": {"formation_energy_eV_per_atom": -1.574, "energy_above_hull_meV_per_atom": 57, "cohesive_energy_eV_per_atom": 4.68, "band_gap_eV": 0.0, "states_at_fermi_level_per_eV_per_atom": 0.32, "unenhanced_sommerfeld_coefficient_mJ_per_K2_per_mol_of_atoms": 0.75, "density_g_per_cm3": 4.88, "volume_Å3_per_atom": 27.06, "magnetic_order": "ferromagnetic", "kind_of_order_is_decided_in_this_method": false, "net_moment_μB_per_formula_unit": 6.0, "formation_energy_with_spin_orbit_eV_per_atom": -1.565, "band_gap_with_spin_orbit_eV": 0.0, "states_at_fermi_level_with_spin_orbit_per_eV_per_atom": 0.35, "dimensions_of_bonding": 3, "is_polar": false, "nearest_neighbours_Å": {"V–S": 2.18, "Pu–S": 2.77, "Cs–S": 3.42}, "neighbours": {"Cs": "9 S (8 at 3.42 to 3.69 and 1 at 4.31 Å) and 3 V (1 at 4.00 and 2 at 4.25 Å) [2 more S at 4.73 Å]", "Pu": "8 S (6 at 2.77 to 2.90 and 2 at 3.48 Å) and 2 V at 3.38 and 3.46 Å [1 more S at 4.01 Å]", "V": "4 S (1 at 2.18 and 3 at 2.19 Å) and 2 Pu at 3.38 and 3.46 Å [VS₄ tetrahedron, angles 100 to 115°]", "S1": "1 V at 2.19 Å, 1 Pu at 2.77 Å and 4 Cs (2 at 3.52, 1 at 3.57 and 1 at 4.31 Å)", "S2": "1 V at 2.18 Å, 3 Pu (1 at 2.79 and 2 at 3.48 Å) and 1 Cs at 3.42 Å", "S3": "1 V at 2.19 Å, 2 Pu at 2.84 and 2.90 Å and 2 Cs at 3.65 and 3.69 Å"}, "lowest_mixture_of_other_formulas": [{"formula": "Pu3S5", "space_group": "Pnma", "share_of_atoms": 0.381, "formation_energy_eV_per_atom": -2.043, "structure_is_by_analogy": true}, {"formula": "Cs3VS4", "space_group": "Pnma", "share_of_atoms": 0.381, "formation_energy_eV_per_atom": -1.453, "structure_is_from": "the Materials Project"}, {"formula": "V5S8", "space_group": "C2/m", "share_of_atoms": 0.155, "formation_energy_eV_per_atom": -1.218, "structure_is_from": "the Materials Project"}, {"formula": "V3S4", "space_group": "C2/m", "share_of_atoms": 0.083, "formation_energy_eV_per_atom": -1.323, "structure_is_from": "the Materials Project"}], "energy_above_that_mixture_meV_per_atom": 57}, "notes_on_the_results": {"notes": ["Through its 8 S, Pu shares edges with 4 Pu and 4 V, and corners with 2 Pu. Through its 4 S, V shares edges with 4 Pu. That count leaves out Cs.", "The formation energy is relative to bcc Cs, distorted δ-Pu (not its usual form, antiferromagnetic in r²SCAN+rVV10, unlike the real metal), bcc V and orthorhombic S₈.", "The magnetic order is undecided, since the lowest states are too close to rank with confidence."]}, "run_times": {"relaxation_and_ground_state": ["The learned potential PET-OMat, first guess at the structure, which DFT may not use (14 atoms): 11 s on 4 vCPUs (Intel Xeon).", "r²SCAN+rVV10 single point (14 atoms, 24 k-points, spin-polarised): 2.5 min on 4 vCPUs (Intel Xeon).", "r²SCAN+rVV10 single point, 27 runs (spin-polarised): from 36 s (14 atoms, 90 k-points, light settings) to 3.7 min (28 atoms, 120 k-points) on 16 vCPUs (Intel Xeon), summing to 45 min.", "r²SCAN+rVV10 relaxation, 2 runs (14 atoms, spin-polarised): 82 s (112 k-points, 2 steps) and 4.3 min (60 k-points, 8 steps) on 16 vCPUs (Intel Xeon).", "r²SCAN+rVV10 single point with band energies, 2 runs (14 atoms, 240 k-points, spin-polarised): 2.1 min (bands at 39 k-points) and 3.5 min (bands at 201 k-points) on 16 vCPUs (Intel Xeon).", "r²SCAN+rVV10 single point with density of states (14 atoms, 60 k-points, 480-point k-mesh for the density of states, spin-polarised): 84 s on 16 vCPUs (Intel Xeon).", "r²SCAN+rVV10+SOC single point with density of states (14 atoms, 60 k-points, 480-point k-mesh for the density of states): 14 min on 16 vCPUs (Intel Xeon).", "Together these used 19 vCPU-hours."]}}